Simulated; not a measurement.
{"formula": "Sr2Mg3Ir2", "space_group": "C2/m", "property": "optical response and colour of a metal", "method": {"name": "r²SCAN", "program": "dft", "known_error": "In our tests on 21 metals, its reflectance near 633 nm missed the measured one by 4 percentage points in the median, but by 19 to 28 in copper, TiN and AuAl₂, and in an earlier test by 38 in VN."}, "notes": ["The spectrum is that of independent particles, without local fields or spin–orbit coupling. The free electrons' damping isn't calculated, but taken as 0.1 eV. The transitions between bands are smeared by 0.1 eV, and their lifetimes, which would smooth peaks and dips, are left out.", "A reflectance is a flat surface's at normal incidence, and the colour is that of its mirror reflection in daylight. They and ε are means over polarisations. The film is free-standing and has that mean ε, and the sunlight is AM1.5G. The sphere is far smaller than the wavelength, and a value for a range is a mean over photon energy.", "The lowest plasmon is taken as the first energy at which ε₁ rises through zero with an ε₂ under 2, or under 5 if that zero is sharp. The strongest peak of energy loss can lie far higher."], "structure": {"cell": {"a": 11.109, "b": 4.349, "c": 7.683, "beta": 116.62}, "sites": [["Sr", "4i", 0.3582, 0, 0.2156], ["Mg", "2a", 0, 0, 0], ["Mg", "4i", 0.155, 0, 0.4299], ["Ir", "4i", 0.3669, 0, 0.7994]], "relaxed_in": "r²SCAN", "starting_structure": "a calculated one from the Alexandria database"}, "values": {"unscreened_plasma_energy_of_free_electrons_eV": 3.32, "least_unscreened_plasma_energy_over_polarisations_eV": 2.87, "polarisation_of_plasmon_and_onset": "in the direction in which the crystal conducts best", "lowest_plasmon_eV": 6.86, "interband_onset_eV": null, "reflectance_percent": {"450 nm": 49, "550 nm": 53, "633 nm": 56, "650 nm": 56}, "permittivity_at_633_nm": {"ε1": -5.1, "ε2": 14}, "interband_ε2": {"0.5 eV": 61, "0.75 eV": 50, "1 eV": 28, "1.25 eV": 22, "1.5 eV": 22, "2 eV": 13, "3 eV": 8.2, "5 eV": 3.7}, "plasmonic_quality_−ε1/ε2_at_633_nm": 0.37, "colour_CIELAB": {"L*": 78, "a*": 2, "b*": 4, "C*": 5}, "sunlight_absorbed_by_an_opaque_piece_percent": 42, "daylight_through_a_10_nm_film_percent": 35, "width_of_hyperbolic_range_eV": 0.0, "absorption_of_a_small_sphere_in_water_um2_per_um3": {"400 to 700 nm": 23, "700 to 1350 nm": 6.6}, "mean_interband_ε2_from_800_to_2500_nm": 35}, "ground_state": {"method": "r²SCAN", "program": "dft", "energy_above_hull_meV_per_atom": 31, "magnetic_order": "none"}, "notes_on_the_results": {"notes": ["The free electrons' plasma energy is 3.32 eV (3.6 along b, 3.4 at 58° from a and 2.9 at 32° from c). The plasmon is given for light polarised in the direction in which the crystal conducts best. With the transitions between bands, the lowest plasmon lies at 6.86 eV, where that polarisation's ε₁ rises through zero and ε₂, with the free electrons' part, is 1.8.", "For light polarised in the direction in which the crystal conducts best, the ε₂ of the transitions between bands is already over 1 at 0.3 eV, the lowest energy that is looked at, so no onset is given. A clear window, in which it stays under 1 just above the plasmon, is looked for only where the plasmon lies under 5 eV.", "At 633 nm, by axis, ε is −9.3 + 16i along b, −6.8 + 13i at 51° from c and 0.84 + 12i at 25° from a. Depending on the polarisation, the reflectance runs from 44 to 64%, a contrast of 20 points.", "The absorption of a small sphere of it in water has no strong, clear peak between 0.5 and 5 eV, but rises to 117 μm² per μm³ by 5 eV. The sphere's plasmon needs ε₁ near −3.5 and a small ε₂.", "From 2.36 eV to 3.92 eV, ε₁ is negative for one polarisation and positive for another, and that is the widest of several such stretches. But to count as hyperbolic it has to be larger in size than ε₂ in both, and no such range is 0.05 eV wide. Within that stretch it comes nearest at 3.64 eV, where ε is −3.9 + 5.7i at 40° from c and 2.7 + 8.1i at 14° from a."]}, "run_times": {"this_property": ["r²SCAN single point with independent-particle optics (7 atoms, 400 k-points, 200-point k-mesh for the optics, 111 bands, k·p interpolation between the k-points): 1.7 min on 4 vCPUs (AMD EPYC)."]}}